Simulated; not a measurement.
{"fragment": "NiCp2", "formula": "NiC10H10", "abbreviations": {"Cp": "cyclopentadienyl, C5H5"}, "face": "δ-Ni₂Si(100)", "about": "Part of a network of reactions for the thermal atomic layer deposition of Ni2Si on itself. The slab was cut from the crystal at rev-vdW-DF2's lattice (a = 5.016, b = 3.715, c = 7.040 Å), and is 6.9 Å thick, with its lowest 44% of atoms held and Ni outermost. In rev-vdW-DF2 it had the lowest surface energy, by only 1 to 3%, of 57 endings of 9 low-index faces that aren't polar, each in its smallest cell, at chemical potentials midway between those of the film's equilibria with its two neighbouring solids. In rev-vdW-DF2's tests of this slab with Cl, CO and an adatom, a finer k-mesh than the energies' moved an energy of adsorption by up to 0.007 eV (0.5%), a wider cell (where the site was the same) by 0.009 eV (0.7%), and more held layers by 0.07 eV (5.0%), where the percentages are of those energies' mean size. The film is taken to be this form of the crystal, though it may grow in another, or be amorphous.", "method": "Plane-wave PAW DFT. rev-vdW-DF2 made the structures and vibrations, from starts that learned potentials proposed, and r²SCAN+rVV10, optB88-vdW and RPBE are single points on those structures. optB88-vdW is close kin to rev-vdW-DF2, so their agreement shows little, and RPBE has no dispersion, so it binds large fragments too weakly. A star marks what is adsorbed. Each fragment is alone in its cell on a clean face, where a film that grows is crowded and rough. Energies are electronic, with no zero-point energy unless they say so. The slab is Ni72Si36, with its lowest 48 atoms held, in a cell of 1.57 nm² by 25 Å, with a dipole correction. Its k-mesh is 2×2 shifted for structures and 2×2 shifted for energies, which are extrapolated from a Gaussian smearing of 0.2 eV. Each energy had a search for lower electronic states. rev-vdW-DF2's also tested for a magnet, and the other methods have spin only where it found one. Free molecules and solids were relaxed in rev-vdW-DF2 too, in cells and meshes of their own, and each method has one cutoff for them and the slab. Atoms count as bonded within 1.22 times the sum of their covalent radii plus 0.1 Å, and hollows of different stacking aren't told apart. Wavenumbers are with the slab held still, so by the reduced mass the stretch of a bond to one of its atoms is too low, by up to about half where that atom is much the lighter.", "search": "The learned potential PET-MAD relaxed 112 starts, which were made by bringing the free molecule down onto the face, so a form that lies behind a barrier isn't among them. It then tried 96 changes to the lowest. Another learned potential relaxed 144 more starts. DFT relaxed 4 of the proposed structures. Its metal stayed off the slab. ", "known_errors": ["Against 9 binding energies of H, O and small molecules on Ru, Rh and Ir, derived from measurements, the mean absolute error was 0.33 eV (29% of the mean size) in rev-vdW-DF2, 0.49 (43%) in r²SCAN+rVV10, 0.33 (29%) in optB88-vdW and 0.29 (25%) in RPBE. In rev-vdW-DF2, all of them were too strong. RPBE's error is mostly that of NH₃ and two alkanes, which it binds too weakly or not at all. In rev-vdW-DF2, 7 differences between them of over 0.2 eV (0.61 on average) were 25% off, and 100% had the right sign. So rev-vdW-DF2 missed our pass mark (0.2 eV and 25%, with differences under 50% off and 85% right in sign). Trends between faces are barely tested. No measured case had a halogen, a precursor or a large ligand, or was on Mo or a compound.", "In all 26 whole reactions that were checked against tabulated enthalpies (of metal halides, carbonyls and RuO₄), all four methods put the way from the gaseous precursor to the film too far uphill, by a mean 1.6 to 1.9 eV a molecule (47% to 57% of the mean size). Their spread doesn't show this error, and how it's shared among the steps is unknown.", "A random 75 early fragments were searched again, about three times as hard and from another seed. In rev-vdW-DF2 that found a state over 0.1 eV lower (3% of a mean formation energy) in 6 of them, by at most 0.8 eV. The larger ones among them had had about 50 to 65 starts on PET-MAD, where later ones have 112."], "adsorption_energy_eV": {"reaction": "NiCp2(g) → NiCp2*", "unpaired_electrons_in_the_gas": 2, "rev-vdW-DF2": -1.74, "r²SCAN+rVV10": -1.61, "optB88-vdW": -1.68, "RPBE": -0.43, "range": "1.31 eV, 96% of their mean size (0.13 eV without RPBE)", "signs": "agree"}, "formation_energy_eV": {"reaction": "Ni(solid) + 10 CH4(g) → NiCp2* + 15 H2(g)", "rev-vdW-DF2": 11.17, "r²SCAN+rVV10": 12.45, "optB88-vdW": 11.19, "RPBE": 13.52, "range": "2.35 eV, 19% of their mean size (1.28 eV without RPBE)", "signs": "agree"}, "desorption": {"about": "Whole, by detailed balance with an ideal gas, assuming that every collision sticks with no barrier, on 15 sites a nm². It may react sooner. The adsorbate's atoms vibrate harmonically on a rigid slab, with imaginary modes and those under 50 cm⁻¹ raised to that, which understates the entropy of what is loosely bound.", "°C": [200, 300, 400], "rev-vdW-DF2_zero_point_change_on_adsorbing_eV": 0.01, "free_energy_of_adsorption_at_10_Pa_eV": {"rev-vdW-DF2": [-0.35, -0.07, 0.21], "r²SCAN+rVV10": [-0.22, 0.06, 0.34], "optB88-vdW": [-0.29, -0.01, 0.27]}, "log10_rate_constant_per_s": {"rev-vdW-DF2": [0.0, 3.1, 5.3], "r²SCAN+rVV10": [1.4, 4.3, 6.3], "optB88-vdW": [0.7, 3.7, 5.7], "range": [1.4, 1.2, 1.0]}, "unbound_at_this_structure_or_too_weakly_bound_for_a_rate_in": ["RPBE"]}, "in_rev-vdW-DF2": {"bonded": "C to 1 Ni (×3)", "bonds_to_the_slab_Å": {"C12–Ni(s)": [2.09], "C14–Ni(s)": [2.08], "C18–Ni(s)": [2.21]}, "own_bonds_Å": {"Ni1–C2": 2.16, "Ni1–C4": 2.08, "C2–C4": 1.44, "Ni1–C6": 2.09, "C4–C6": 1.43, "Ni1–C8": 2.07, "C6–C8": 1.43, "Ni1–C10": 2.16, "C2–C10": 1.41, "C8–C10": 1.44, "C12–C14": 1.43, "Ni1–C16": 2.04, "C14–C16": 1.48, "Ni1–C18": 1.94, "C16–C18": 1.44, "Ni1–C20": 2.06, "C12–C20": 1.47, "C18–C20": 1.44}, "bader_charge_e": -0.01, "bader_charges_e": {"Ni1": 0.59, "C2": -0.09, "C4": -0.11, "C6": -0.1, "C8": -0.11, "C10": -0.1, "C12": -0.11, "C14": -0.11, "C16": -0.1, "C18": -0.21, "C20": -0.11}, "work_function_eV": {"clean": 4.96, "with_it": 4.19}, "d_band_centre_of_the_bonded_atoms_when_clean_eV": -1.34, "largest_move_of_a_slab_atom_Å": 0.28, "wavenumbers_cm-1": "29 32 40 73 80 92 96 147 183 258 305 309 332 345 442 513 561 579 601 742 754 754 773 781 797 809 813 817 843 849 873 877 881 931 972 980 1002 1003 1017 1034 1038 1051 1108 1215 1244 1274 1283 1321 1321 1332 1369 1394 1425 2840 3093 3102 3106 3115 3132 3134 3146 3151 3160", "poses_and_their_eV_above_it_on_the_structures_mesh": [["C to 1 Ni (×3)", 0.0], ["C to 1 Ni (×4)", 0.09], ["C to 1 Ni (×3)", 0.12]], "structure_Å": "Ni1 0.00 0.00 3.92; C2 1.31 -0.12 5.63; H3 2.39 -0.07 5.61; C4 0.42 1.01 5.69; H5 0.72 2.05 5.74; C6 -0.93 0.53 5.71; H7 -1.83 1.13 5.78; C8 -0.87 -0.89 5.57; H9 -1.72 -1.56 5.52; C10 0.52 -1.29 5.56; H11 0.88 -2.31 5.47; C12 -1.00 1.61 2.04; H13 -1.37 2.58 2.36; C14 -1.78 0.41 1.99; H15 -2.83 0.36 2.30; C16 -0.85 -0.71 2.20; H17 -1.14 -1.76 2.12; C18 0.50 -0.23 2.05; H19 1.43 -0.84 2.03; C20 0.40 1.20 2.28; H21 1.24 1.88 2.28; Ni(s) -1.70 1.27 0.10; Ni(s) 1.31 -0.67 0.04"}, "run_times": ["a search for a fragment's poses with the learned potential PET-MAD (129 atoms): 1,691 s on 16 vCPUs (AMD EPYC).", "relaxations with a learned potential, and not DFT (129 atoms): 46 s on one shared H100.", "rev-vdW-DF2 relaxation of a slab, 5 runs (108 to 129 atoms): 70 to 1,605 s each on 16 vCPUs (AMD EPYC, Intel Xeon).", "rev-vdW-DF2 single point on a slab, with a search for lower electronic states, 4 runs (108 to 129 atoms): 65 to 739 s each on 16 vCPUs (AMD EPYC).", "r²SCAN+rVV10 single point on a slab, with a search for lower electronic states, 2 runs (108 to 129 atoms): 268 to 272 s each on 16 vCPUs (AMD EPYC).", "optB88-vdW single point on a slab, with a search for lower electronic states, 2 runs (108 to 129 atoms): 76 to 116 s each on 16 vCPUs (AMD EPYC).", "RPBE single point on a slab, with a search for lower electronic states, 2 runs (108 to 129 atoms): 45 to 70 s each on 16 vCPUs (AMD EPYC).", "rev-vdW-DF2 force constants of an adsorbate by finite differences in the DFT code, 4 runs (129 atoms): 842 to 1,266 s each on 16 vCPUs (AMD EPYC)."]}